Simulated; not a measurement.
{"formula": "YbIn3", "space_group": "Pm-3m", "property": "relaxed structure and ground state", "method": {"name": "optB88-vdW", "program": "VASP 6.6.1", "in_general": "The crystal is relaxed with density functional theory in VASP, a plane-wave PAW code, using optB88-vdW, a nonlocal van der Waals functional, with spin. DFT starts from a learned potential's guess (PET-MAD or PET-OMat) where that lies near the starting structure, and from the starting structure too where the guess goes far. A few collinear magnetic orders are tried wherever a moment survives, and the relaxation keeps the starting symmetry unless such an order lowers it. All this is at 0 K, for perfectly ordered crystals, without zero-point energy, spin–orbit coupling or a Hubbard U. VASP gives the energies, forces and stresses, and our own optimiser moves the atoms and the cell, with the stress corrected for the finite cutoff."}, "notes": ["Yb's 4f electrons are in the valence. Functionals often place such levels poorly, and we haven't tested optB88-vdW on them."], "values": {"volume_Å3_per_atom": 25.1, "density_g_per_cm3": 8.56, "formation_energy_eV_per_atom": -0.37, "band_gap_eV": 0.0, "magnetic_order": "none"}, "structure": {"cell": {"a": 4.648}, "sites": [["Yb", "1a", 0, 0, 0], ["In", "3c", 0, 0.5, 0.5]], "relaxed_in": "optB88-vdW", "starting_structure": "a measured one from the Crystallography Open Database", "before_relaxation": {"space_group": "Pm-3m", "cell": {"a": 4.611}, "sites": [["Yb", "1a", 0, 0, 0], ["In", "3c", 0, 0.5, 0.5]]}}, "measured": ["Measured at an unlisted temperature: a = 4.611 Å (Buschow et al., Journal of Chemical Physics 50, 137, 1969; COD 1537967). The relaxed volume is 2.4% larger."], "notes_on_the_results": {"notes": ["Relaxed YbIn₃: space group Pm-3m, 4 atoms in the primitive cell, 25.10 Å³ per atom, 8.56 g/cm³", "Neighbours: Yb has 12 In at 3.29 Å [cuboctahedron]. In has 4 Yb at 3.29 Å and 8 In at 3.29 Å [cuboctahedron].", "Formation energy: −0.370 eV per atom, from fcc Yb (space group Fm-3m) and tetragonal In (space group I4/mmm).", "Magnetism: no moments survive from a start with parallel spins.", "Band gap (optB88-vdW): none, so it is a metal. The density of states at the Fermi level, averaged over about 0.1 eV, is 0.50 per eV per atom."]}, "run_times": {"this_calculation": ["VASP, optB88-vdW single point (4 atoms, 54 k-points, spin-polarised, light settings): 43 s on 16 vCPUs (Intel Xeon).", "The learned potential PET-OMat, finite-difference Hessian to precondition DFT's relaxation, 2 runs (4 atoms): 10 s each on 4 vCPUs (Intel Xeon).", "VASP, optB88-vdW relaxation, 2 runs (4 atoms): 2.9 min (256 k-points, 8 steps) and 3.2 min (1,024 k-points, 3 steps) on 16 vCPUs.", "VASP, optB88-vdW single point with band energies (4 atoms, 500 k-points, bands at 55 k-points): 2.3 min on 16 vCPUs (Intel Xeon).", "Together these used 2.5 vCPU-hours."]}}